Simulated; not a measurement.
{"material": "Al0.75Sc0.25N with Si on 2.08% of the cation sites and C on 2.08% of the anion sites, stress-free", "series": ["Wurtzites with 1 Si on cation sites and 1 C on anion sites, in a cell of 48 formula units, stress-free: the host changes", "Al0.75Sc0.25N with 1 X on cation sites and 1 C on anion sites, in a cell of 48 formula units, stress-free: the element X changes", "Al0.75Sc0.25N with n Si on cation sites and n C on anion sites, in a cell of 48 formula units, stress-free: the number n changes"], "method": "Plane-wave PAW DFT in our DFT code, with static nuclei, in a neutral periodic cell of 48 formula units, Al35Sc12SiCN47. Structures were searched with the learned potential PET-MAD, which also proposed the steps, and relaxed on r²SCAN+rVV10's forces at the k-point (¼, ¼, ¼). Values in r²SCAN, PBEsol and LDA are each relaxed again in that functional, on its own lattice, and HSE06's are single points on the r²SCAN+rVV10 structures. Energies, gaps and charges are taken on four k-points that include Γ, after a search for lower electronic states, which also tries spin in the main method, and in the others if the gap is narrow. A gap is between the last filled and the first empty level there, a defect's included. The smooth cutoff is centred at 570 eV, or 510 eV in HSE06. The cell's size and c/a are free, and it keeps its hexagonal or cubic shape. The cations are in one fixed quasi-random arrangement. Coordinations are Hoppe's effective ones, with their weighted bond lengths. PET-MAD tried each compensating vacancy or guest anion on each site in turn, separately in each stress-free phase. The layered structure is the wurtzite's own cell, relaxed with each column's mean buckling held at zero, so it needn't be a minimum. Rock salt and zinc blende have a quasi-random arrangement of their own. Two cells' levels are lined up by the mean electrostatic potential at their N atoms. There is no vibrational, surface or interface energy.", "known_errors": ["The checks against measurements give mean differences, for r²SCAN+rVV10 unless another method is named. Our marks were set beforehand. A value's is in brackets, and changes between compositions or stresses have to be within 50% of their size, with 80% going the right way.", "The lattice constant a, against AlScN and GaScN films: 0.8% off on 13 values (mark 1%); the changes are 31% off; 9 of 9 go the right way. This met our marks.", "The ratio c/a, against AlScN, AlBN, GaScN and ZnMgO films: 0.9% off on 20 values (mark 1.5%); the changes are 33% off; 12 of 12 go the right way. This met our marks.", "The HSE06 gap, against AlScN, AlBN, AlYN and ZnMgO films: 12% off on 13 values (mark 10%); the changes are 39% off; 7 of 8 go the right way. This missed our marks.", "The dopant's share past which rock salt is lower than wurtzite, against where it first appears in films: 33% off on 4 values (mark 25%). This missed our marks. It's 49% against 35 to 40% in AlScN, 37% against 58% in ZnMgO, and 19% against 30% in AlCrN.", "Other dopants weren't checked, nor the effects of vacancies or strain.", "VASP's r²SCAN+rVV10 differs by 1% on 7 energies (of 339 meV per formula unit on average).", "In undoped crystals, on 33 energies (of 350 meV per formula unit on average), the differences from the RPA are 3% for r²SCAN+rVV10, 5% for r²SCAN, 9% for PBEsol, 6% for LDA and 4% for HSE06.", "A doped cell's stress-free phases are searched twice, the second time harder. So a lower form may remain.", "Another quasi-random arrangement of the dopants changed 36 energies between phases by 5% on average, and 27 meV per formula unit at most."], "energy_over_the_wurtzite_phase_meV_per_formula_unit": {"layered hexagonal (held flat)": {"r²SCAN+rVV10": 126.3, "r²SCAN": 136.7, "PBEsol": 88.2, "LDA": 80.4, "HSE06": 124.3, "methods_agree_on_the_sign": "yes"}, "rock salt": {"r²SCAN+rVV10": 183.3, "r²SCAN": 227.7, "PBEsol": 97.0, "LDA": 76.4, "HSE06": 185.8, "methods_agree_on_the_sign": "yes"}, "zinc blende": {"r²SCAN+rVV10": 94.6, "r²SCAN": 93.7, "PBEsol": 88.6, "LDA": 91.7, "HSE06": 98.5, "methods_agree_on_the_sign": "yes"}}, "lowest_of_these": {"r²SCAN+rVV10": "wurtzite", "r²SCAN": "wurtzite", "PBEsol": "wurtzite", "LDA": "wurtzite", "HSE06": "wurtzite"}, "changes": {"from": "AlN with Sc on 25% of the cation sites, stress-free", "the layered hexagonal (held flat) phase's energy over the wurtzite phase's, in meV per formula unit": {"r²SCAN+rVV10": 14.7, "r²SCAN": 14.4, "PBEsol": 13.4, "LDA": 14.0, "HSE06": 14.6, "methods_agree_on_the_sign": "yes"}, "the rock salt phase's energy over the wurtzite phase's, in meV per formula unit": {"r²SCAN+rVV10": 25.6, "r²SCAN": 25.3, "PBEsol": 22.5, "LDA": 23.0, "HSE06": 25.5, "methods_agree_on_the_sign": "yes"}, "the zinc blende phase's energy over the wurtzite phase's, in meV per formula unit": {"r²SCAN+rVV10": -5.2, "r²SCAN": -5.2, "PBEsol": -4.8, "LDA": -4.8, "HSE06": -5.2, "methods_agree_on_the_sign": "yes"}, "the wurtzite phase's gap, in eV": {"r²SCAN+rVV10": -0.59, "r²SCAN": -0.61, "PBEsol": -0.5, "LDA": -0.51, "HSE06": -0.65, "methods_agree_on_the_sign": "yes"}, "the wurtzite phase's last filled and first empty levels, in eV": {"HSE06": [0.59, -0.05]}}, "phases": {"wurtzite": {"search": "PET-MAD relaxed 91 starts, of which 91 kept this phase, and r²SCAN+rVV10 refined 14.", "r²SCAN+rVV10": {"a_A": 3.221, "c_A": 4.994, "c_over_a": 1.551, "mean_u": 0.3912, "least_and_most_buckling_of_a_column_A": [0.34, 0.65], "volume_per_cation_site_A3": 22.43, "by_element": {"Al": {"coordination": 4.0, "bond_A": 1.904, "bader_charge_e": 2.49}, "Sc": {"coordination": 4.0, "bond_A": 2.074, "bader_charge_e": 1.89}, "Si": {"coordination": 4.0, "bond_A": 1.808, "bader_charge_e": 3.06}, "N": {"coordination": 3.8, "bond_A": 1.929, "bader_charge_e": -2.34}, "C": {"coordination": 3.8, "bond_A": 1.916, "bader_charge_e": -3.02}}}, "r²SCAN": {"a_A": 3.224, "c_A": 5.008}, "PBEsol": {"a_A": 3.227, "c_A": 4.986}, "LDA": {"a_A": 3.203, "c_A": 4.938}, "gap_eV": {"r²SCAN+rVV10": 3.34, "r²SCAN": 3.36, "PBEsol": 2.93, "LDA": 2.89, "HSE06": 4.16}, "lowest_sites_found": [{"what": "C", "bonded_sites": ["Al", "Al", "Al", "Si"], "nearest_dopant_A": 1.9}]}, "layered hexagonal (held flat)": {"r²SCAN+rVV10": {"a_A": 3.388, "c_A": 4.265, "c_over_a": 1.259, "mean_u": 0.5, "least_and_most_buckling_of_a_column_A": [0.0, 0.0], "volume_per_cation_site_A3": 21.2, "by_element": {"Al": {"coordination": 4.5, "bond_A": 1.967, "bader_charge_e": 2.51}, "Sc": {"coordination": 4.9, "bond_A": 2.105, "bader_charge_e": 1.88}, "Si": {"coordination": 4.1, "bond_A": 1.836, "bader_charge_e": 3.09}, "N": {"coordination": 4.5, "bond_A": 1.992, "bader_charge_e": -2.35}, "C": {"coordination": 5.0, "bond_A": 1.956, "bader_charge_e": -3.12}}}, "r²SCAN": {"a_A": 3.392, "c_A": 4.272}, "PBEsol": {"a_A": 3.396, "c_A": 4.256}, "LDA": {"a_A": 3.37, "c_A": 4.214}, "gap_eV": {"r²SCAN+rVV10": 2.13, "r²SCAN": 2.15, "PBEsol": 1.74, "LDA": 1.69, "HSE06": 2.99}, "last_filled_and_first_empty_levels'_shifts_from_the_wurtzite_phase_eV": {"HSE06": [0.84, -0.33]}}, "rock salt": {"search": "PET-MAD relaxed 91 starts, of which 91 kept this phase, and r²SCAN+rVV10 refined 14.", "r²SCAN+rVV10": {"a_A": 4.172, "volume_per_cation_site_A3": 18.15, "by_element": {"Al": {"coordination": 5.9, "bond_A": 2.055, "bader_charge_e": 2.53}, "Sc": {"coordination": 5.9, "bond_A": 2.155, "bader_charge_e": 1.89}, "Si": {"coordination": 5.0, "bond_A": 1.948, "bader_charge_e": 2.98}, "N": {"coordination": 5.8, "bond_A": 2.073, "bader_charge_e": -2.37}, "C": {"coordination": 5.6, "bond_A": 2.066, "bader_charge_e": -2.77}}}, "r²SCAN": {"a_A": 4.177}, "PBEsol": {"a_A": 4.172}, "LDA": {"a_A": 4.138}, "gap_eV": {"r²SCAN+rVV10": 2.06, "r²SCAN": 2.09, "PBEsol": 1.59, "LDA": 1.52, "HSE06": 2.86}, "last_filled_and_first_empty_levels'_shifts_from_the_wurtzite_phase_eV": {"HSE06": [0.64, -0.66]}, "lowest_sites_found": [{"what": "C", "bonded_sites": ["Al", "Al", "Al", "Sc", "Sc", "Si"], "nearest_dopant_A": 2.1}]}, "zinc blende": {"search": "PET-MAD relaxed 91 starts, of which 91 kept this phase, and r²SCAN+rVV10 refined 4.", "r²SCAN+rVV10": {"a_A": 4.489, "volume_per_cation_site_A3": 22.62, "by_element": {"Al": {"coordination": 4.0, "bond_A": 1.909, "bader_charge_e": 2.48}, "Sc": {"coordination": 4.0, "bond_A": 2.066, "bader_charge_e": 1.87}, "Si": {"coordination": 4.0, "bond_A": 1.804, "bader_charge_e": 3.05}, "N": {"coordination": 3.8, "bond_A": 1.932, "bader_charge_e": -2.33}, "C": {"coordination": 3.8, "bond_A": 1.927, "bader_charge_e": -2.99}}}, "r²SCAN": {"a_A": 4.496}, "PBEsol": {"a_A": 4.494}, "LDA": {"a_A": 4.457}, "gap_eV": {"r²SCAN+rVV10": 2.76, "r²SCAN": 2.79, "PBEsol": 2.33, "LDA": 2.33, "HSE06": 3.41}, "last_filled_and_first_empty_levels'_shifts_from_the_wurtzite_phase_eV": {"HSE06": [0.0, -0.75]}, "lowest_sites_found": [{"what": "C", "bonded_sites": ["Al", "Al", "Al", "Si"], "nearest_dopant_A": 1.9}]}}, "r²SCAN+rVV10_structure_of_the_wurtzite_phase": {"cell_A": [[9.662, 0.0, 0.0], [0.0, 11.157, 0.0], [0.0, 0.0, 9.989]], "fractional_positions": {"Al": "0.9986 0.0045 0.0009; 0.1600 0.2521 0.0023; 0.9980 0.1636 0.2524; 0.1616 0.4147 0.2488; 0.9933 0.0009 0.5029; 0.1528 0.2520 0.5011; 0.9940 0.1684 0.7522; 0.1566 0.4154 0.7533; 0.9998 0.5015 0.9961; 0.1556 0.9192 0.2579; 0.9938 0.4965 0.5033; 0.1567 0.7533 0.5054; 0.9907 0.6638 0.7432; 0.1586 0.9200 0.7479; 0.3286 0.1730 0.2617; 0.5038 0.4093 0.2595; 0.5086 0.2482 0.4994; 0.3330 0.4961 0.0073; 0.5032 0.7480 0.9983; 0.5077 0.9203 0.2582; 0.5108 0.7513 0.5058; 0.5052 0.9131 0.7469; 0.8363 0.2486 0.0008; 0.6702 0.1606 0.2581; 0.6744 0.9980 0.5052; 0.8332 0.2484 0.5042; 0.6753 0.1646 0.7478; 0.8374 0.4159 0.7538; 0.6668 0.5016 0.9987; 0.8394 0.7479 0.9973; 0.8397 0.9182 0.2545; 0.6767 0.5018 0.5056; 0.8339 0.7506 0.5021; 0.6771 0.6705 0.7541; 0.8399 0.9148 0.7494", "Sc": "0.1547 0.7503 0.9878; 0.3310 0.0002 0.0047; 0.5029 0.2540 0.0021; 0.3334 0.9952 0.4851; 0.3275 0.1657 0.7362; 0.5045 0.4183 0.7389; 0.3311 0.6723 0.2448; 0.3244 0.4972 0.4858; 0.3332 0.6687 0.7418; 0.6735 0.9955 0.9923; 0.8380 0.4150 0.2445; 0.6711 0.6693 0.2437", "Si": "0.0034 0.6716 0.2560", "N": "0.9995 0.0028 0.1926; 0.1606 0.2495 0.1944; 0.9949 0.1634 0.4427; 0.1438 0.4077 0.4348; 0.9971 0.0054 0.6926; 0.1456 0.2566 0.6900; 0.9982 0.1686 0.9437; 0.1644 0.4172 0.9471; 0.0147 0.5210 0.1858; 0.1472 0.7578 0.1982; 0.1470 0.9139 0.4449; 0.9975 0.4985 0.6955; 0.1488 0.7564 0.7005; 0.9836 0.6557 0.9310; 0.1546 0.9271 0.9366; 0.3310 0.0019 0.2246; 0.5015 0.2436 0.2130; 0.3291 0.1833 0.4547; 0.5168 0.4132 0.4521; 0.3331 0.9831 0.6959; 0.5152 0.2405 0.6891; 0.3216 0.1752 0.9450; 0.4999 0.4298 0.9460; 0.3346 0.4846 0.2058; 0.5014 0.7665 0.1862; 0.3351 0.6850 0.4592; 0.5206 0.9108 0.4458; 0.3159 0.4917 0.6904; 0.5190 0.7518 0.6944; 0.3404 0.6597 0.9596; 0.4990 0.9051 0.9347; 0.6715 0.9979 0.2021; 0.8328 0.2361 0.1909; 0.6713 0.1619 0.4482; 0.8315 0.4114 0.4514; 0.6730 0.9983 0.6993; 0.8338 0.2515 0.6948; 0.6795 0.1717 0.9357; 0.8346 0.4149 0.9512; 0.6553 0.4925 0.1879; 0.8577 0.7536 0.1892; 0.6685 0.6648 0.4500; 0.8339 0.9163 0.4450; 0.6856 0.5094 0.6964; 0.8339 0.7536 0.6927; 0.6715 0.6681 0.9507; 0.8510 0.9079 0.9391", "C": "0.9976 0.6623 0.4377"}}, "run_times": ["one phase's search with PET-MAD, and its r²SCAN+rVV10 relaxations in our DFT code, 6 runs (96 atoms): 215 to 1,231 s each on 8 vCPUs (AMD EPYC 9755, Intel Xeon).", "one route's r²SCAN+rVV10 relaxations and elastic bands in our DFT code, with starts and steps from PET-MAD (96 atoms): 503 s on 8 vCPUs (AMD EPYC 9755).", "r²SCAN+rVV10 single points in our DFT code, with a search for lower electronic states and Bader charges (96 atoms): 988 s on 8 vCPUs (AMD EPYC 9755).", "the phases, bands and saddle relaxed again in r²SCAN, in our DFT code, with steps from PET-MAD (96 atoms): 704 s on 8 vCPUs (AMD EPYC 9755).", "r²SCAN single points in our DFT code, with a search for lower electronic states (96 atoms): 403 s on 8 vCPUs (AMD EPYC 9755).", "the phases, bands and saddle relaxed again in PBEsol, in our DFT code, with steps from PET-MAD (96 atoms): 463 s on 8 vCPUs (AMD EPYC 9755).", "PBEsol single points in our DFT code, with a search for lower electronic states (96 atoms): 85 s on 8 vCPUs (AMD EPYC 9755).", "the phases, bands and saddle relaxed again in LDA, in our DFT code, with steps from PET-MAD (96 atoms): 401 s on 8 vCPUs (AMD EPYC 9755).", "LDA single points in our DFT code, with a search for lower electronic states (96 atoms): 79 s on 8 vCPUs (AMD EPYC 9755).", "HSE06 single points in our DFT code, with a search for lower electronic states (96 atoms): 35 s on one H100."]}